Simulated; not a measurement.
{"formula": "TmPdBi", "space_group": "F-43m", "property": "band gap", "method": {"name": "HSE06, without phonons or spin–orbit coupling", "program": "our DFT code", "known_error": "In our tests HSE06 closed several narrow gaps, of up to 0.3 eV, and an optical one of 0.75 eV. A zero can also be false where the real crystal has a lower symmetry."}, "notes": ["The remaining notes are on the crystal's structure and ground state.", "Tm is calculated as trivalent, with its 4f electrons held in the core, so their moment and levels are left out. Its PAW file is pslibrary's, regenerated with an added f projector that was set by agreement with VASP.", "The ground state's values with spin–orbit coupling are our DFT code's without it, plus the changes that VASP finds in r²SCAN, since our DFT code can't add it with our PAW files that hold 4f electrons in the core."], "caution": "Some of these results are doubtful; see the notes after them.", "structure": {"cell": {"a": 6.617}, "sites": [["Tm", "4a", 0, 0, 0], ["Pd", "4c", 0.25, 0.25, 0.25], ["Bi", "4b", 0.5, 0.5, 0.5]], "relaxed_in": "r²SCAN", "starting_structure": "a calculated one from the Materials Project"}, "values": {"band_gap_eV": 0.0}, "ground_state": {"method": "r²SCAN", "program": "our DFT code", "energy_above_hull_meV_per_atom": 0, "band_gap_eV": 0.0, "band_gap_with_spin_orbit_eV": 0.0, "magnetic_order_without_4f_moments": "none"}, "notes_on_the_results": {"notes": ["The bands touch, cross or nearly do, so any gap is under 0.05 eV.", "The band edges aren't followed once the gap has closed, so how far the bands overlap or have crossed is unknown.", "With spin–orbit coupling a gap may open where bands touch or cross.", "The remaining notes are on the crystal's structure and ground state.", "The ground state's bands, in r²SCAN, touch or overlap only slightly, and that functional can close a real gap."]}, "run_times": {"this_property": ["Our DFT code, HSE06 single point with band energies (3 atoms, 6×6×6 k-mesh, bands at 1 k-point): 21 s on 16 vCPUs (Intel Xeon)."]}}